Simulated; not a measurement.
{"formula": "BaLaNi2As2", "space_group": "P-3m1", "property": "electric field gradients and quadrupole couplings", "method": {"name": "r²SCAN", "program": "our DFT code", "known_error": "In our tests on 74 crystals, 83 quadrupole couplings of various elements lay typically 10% from the measured ones, and within 25% four times in five, though small ones can be far off."}, "notes": ["The gradients are for atoms at rest. Vzz is the tensor's principal value of largest size. A coupling is the size of eQVzz/h, for the isotope's tabulated quadrupole moment Q (Stone, IAEA, INDC(NDS)-0833, 2021).", "The gradient at Ni is less sure than the known error says. In our repeats of gradients over 0.3 × 10²¹ V/m² that passed our other checks, our DFT code's and VASP's sizes differed by over a quarter at 17 of 48 sites of Ni and 12 of 44 of Ir, against 4% of all others."], "caution": "Some of these results are doubtful; see the notes after them.", "values": {"sites": {"Ba": {"Vzz_1e21_V_per_m2": -12.7, "asymmetry": 0.0, "isotope": "137Ba", "quadrupole_coupling_size_MHz": 72.7, "highest_NQR_line_MHz": 36.3}, "La": {"Vzz_1e21_V_per_m2": -4.06, "asymmetry": 0.0, "isotope": "139La", "quadrupole_coupling_size_MHz": 20.2, "highest_NQR_line_MHz": 4.33}, "Ni": {"Vzz_1e21_V_per_m2": 3.54, "asymmetry": 0.0, "isotope": "61Ni", "quadrupole_coupling_size_MHz": 13.9, "highest_NQR_line_MHz": 6.93}, "As": {"Vzz_1e21_V_per_m2": -5.89, "asymmetry": 0.0, "Vzz_axis": "along c", "isotope": "75As", "quadrupole_coupling_size_MHz": 44.3, "highest_NQR_line_MHz": 22.1}}}, "structure": {"cell": {"a": 4.148, "c": 8.948}, "sites": [["Ba", "1a", 0, 0, 0], ["La", "1b", 0, 0, 0.5], ["Ni", "2d", "1/3", "2/3", 0.2726], ["As", "2d", "1/3", "2/3", 0.7322]], "relaxed_in": "r²SCAN", "starting_structure": "a calculated one from the Alexandria database"}, "ground_state": {"method": "r²SCAN", "program": "our DFT code", "energy_above_hull_meV_per_atom": 44, "magnetic_order": "none"}, "notes_on_the_results": {"notes": ["By Löwdin's projections, As's p orbital along the axis of Vzz holds 1.39 electrons, and the two across it 1.29 each on average. These counts move charge from anions to cations, so they compare only between sites with like neighbours, and to about 0.03 electron. In our tests an imbalance of under 0.2 electron followed the gradient poorly.", "At Ba, La and Ni, a coarser mesh of k-points may change the gradient by up to a quarter, or by 0.04 × 10²¹ V/m² where it is small."]}, "run_times": {"this_property": ["Our DFT code, r²SCAN single point with electric field gradients (6 atoms, 3,087 k-points): 18 s on 16 vCPUs (AMD EPYC).", "Our DFT code, r²SCAN single point with electric field gradients (6 atoms, 1,575 k-points): 31 s on 4 vCPUs (AMD EPYC).", "Our DFT code, r²SCAN single point (6 atoms, 882 k-points): 24 s on 4 vCPUs (AMD EPYC).", "Together these used 8.5 vCPU-minutes."]}}